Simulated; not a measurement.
{"material": "A monolayer of In₂Se₃, of α-In₂Se₃'s type, at −4% biaxial strain", "series": ["A monolayer of In₂Se₃: the biaxial strain changes"], "method": "Plane-wave PAW DFT in VASP, with static nuclei and a dipole correction, for a free-standing layer. It's relaxed in r²SCAN+rVV10 at 500 eV and 9×9 k-points, and everything is relaxed again in each of r²SCAN, PBEsol and LDA. In r²SCAN, in which some of its forms have small gaps, the energies of its path and forms are instead from single points on those structures, with 18×18 k-points. The strain is from each method's own relaxed lattice (positive is tensile), and is held. No larger cell was tried, so an antipolar or other form could lie lower. HSE06 gives single points on the r²SCAN+rVV10 structures, at 500 eV and 9×9 k-points. Levels are generalised Kohn–Sham ones, on the mesh and the lines of symmetry, or for HSE06 on its mesh and at the main method's edges and valleys. Spin–orbit coupling is left out unless it's named, and starts with spin were tried in r²SCAN+rVV10. The layer's type of structure is assumed, and it may never have been made in that form. The polar form is tested by shaking it and relaxing it again without symmetry, in one cell. A reversal is the same in every cell, on the polar form's lattice. Its path is a climbing-image elastic band without symmetry, by way of the lowest of several forms that lie midway between the polarities. Any other of those that lies under that band's top gets a band too, and the lowest top, to within 1%, is the barrier. It's tested for a lower way beside it, by its curvatures or, if it's a midway form, by a shake. HSE06's barrier is the summit of a curve through its energies and slopes at every point of r²SCAN+rVV10's path, and not its own saddle's. Where a path has both halves, only the lower one counts, since with its image it makes a whole path. Real layers switch by nuclei and moving walls, so the barrier gives no coercive field or Curie temperature. The FFT grids are set by hand, so that compared runs share them, and VASP warns wherever one is under its accurate size.", "definitions": "The cell is hexagonal, with 5 atoms. In the polar form the planes are stacked as AbBcA from the bottom, so that the lower metal is fourfold and the upper one sixfold, and reversal swaps those. The polar shift is the middle anion's height over the metals' mean. A metal counts as sixfold if its second distance to that anion is under 1.38 times its first, unless both metals' are over 1.3 times and they have slid over 0.3 of the lattice constant from the stacking AbCaB. The potential's step is the electrostatic potential in the vacuum above less that below, and so is positive where the dipole points up. An electron's vacuum level is that much higher below than above. The polarisation is the dipole per area, which is ε₀ times the step. The barrier is the top of the path over the polar form, with that form's lattice held.", "known_errors": ["Against measurements, r²SCAN+rVV10's mean absolute error, as a share of their mean, is 0.4% for lattice constants (16 values; 8% in changes between like cases, with 15 of 16 the right way; mark met); 21% for polar displacements in the types of NbOI₂ and CuInP₂S₆ (8 values, mostly too low; 33% in changes between like cases, with 5 of 5 the right way; mark missed); 5% for the metals' pairing in NbOI₂'s type (3 values, mostly too high; 16% in changes between like cases, with 3 of 3 the right way; mark met); and it's right on whether one cell is polar, antipolar or centred for 17 of 17 compounds (mark met). The marks are our own, and were set beforehand. Nearly all those measurements are of bulk crystals, and some at room temperature. They don't include the lattices of SnS, SnSe, GeS or GeSe, on which the methods differ far more.", "Polarisations and barriers weren't checked against measurements. In an early sample of these monolayers, r²SCAN+rVV10's barriers differ from the RPA's by 4.6% (4 cases, mostly above, and 8% at worst). A barrier depends steeply on the lattice. Repeats with other shakes and four times the search found no lower form, and moved the relaxed barriers by up to 0.2 meV a cell in SnS, GeSe and In₂Se₃, and 2.5 meV (0.9%) in CuInP₂S₆.", "In an early sample, Quantum ESPRESSO differs from VASP by 0.1% (2 cases, mostly below, and 0.8% at worst) in the polarisation, and 3.0% (2 cases, and 47% at worst) in the barrier. Each such percentage is the sum of the differences' sizes over the sum of the values'. A later case can differ by more than the sample's worst.", "Band edges and gaps weren't checked against measurements. These methods' gaps, HSE06's included, are usually under a free layer's quasiparticle gap."], "verdict": {"r²SCAN+rVV10": "The polar form is a local minimum.", "r²SCAN": "The polar form is a local minimum.", "PBEsol": "The polar form is a local minimum.", "LDA": "The polar form is a local minimum.", "methods_agree_on_whether_it_has_a_stable_polar_form": "yes", "lower_forms": "Another form, listed below or met on the path of reversal, lies under it by at least 92 meV a cell in r²SCAN+rVV10, 46 meV a cell in r²SCAN, 103 meV a cell in PBEsol and 122 meV a cell in LDA."}, "form_relaxed_from_a_polar_start": {"r²SCAN+rVV10": {"lattice_A": [3.87], "thickness_A": 6.96, "polar_shift_A": 0.384}, "r²SCAN": {"lattice_A": [3.891], "thickness_A": 6.94, "polar_shift_A": 0.386}, "PBEsol": {"lattice_A": [3.863], "thickness_A": 6.95, "polar_shift_A": 0.399}, "LDA": {"lattice_A": [3.825], "thickness_A": 6.91, "polar_shift_A": 0.396}, "r²SCAN+rVV10_bonds_A": ["In: 1 Se at 2.50, 3 Se at 2.60", "In: 3 Se at 2.63, 3 Se at 2.83"], "tension_along_x_and_y_N_per_m": {"r²SCAN+rVV10": [-4.95, -4.95], "r²SCAN": [-4.85, -4.85], "PBEsol": [-4.48, -4.48], "LDA": [-4.74, -4.74]}, "polarisation_pC_per_m": {"r²SCAN+rVV10": -12.48, "r²SCAN": -12.41, "PBEsol": -11.2, "LDA": -11.38, "HSE06": -12.83}, "potential's_step_V": {"r²SCAN+rVV10": -1.41, "r²SCAN": -1.401, "PBEsol": -1.265, "LDA": -1.285, "HSE06": -1.449}, "gap_eV": {"r²SCAN+rVV10": 1.209, "r²SCAN": 1.239, "PBEsol": 0.796, "PBEsol with spin–orbit coupling": 0.691, "LDA": 0.735, "HSE06": 1.575}, "valence_and_conduction_edges_against_the_vacuum_above_eV": {"r²SCAN+rVV10": [-6.39, -5.181], "r²SCAN": [-6.418, -5.179], "PBEsol": [-6.017, -5.222], "PBEsol with spin–orbit coupling": [-5.893, -5.202], "LDA": [-6.145, -5.41], "HSE06": [-6.641, -5.066]}, "their_places": {"r²SCAN+rVV10": ["0.12 of the way from Γ to M", "Γ"], "PBEsol with spin–orbit coupling": ["Γ", "Γ"], "HSE06": ["0.12 of the way from Γ to M", "Γ"]}}, "other_forms'_energies_on_that_lattice_meV_per_cell": {"with sixfold metals and the middle anion centred (AbCaB)": {"r²SCAN+rVV10": -62.2, "r²SCAN": -5.58, "PBEsol": -73.68, "LDA": -96.74, "HSE06": 29.48}, "with sixfold metals and the middle anion off-centre": {"r²SCAN+rVV10": -91.78, "r²SCAN": -46.38, "PBEsol": -103.37, "LDA": -122.22}, "polar, but stacked as AbBaC": {"r²SCAN+rVV10": 13.71, "r²SCAN": 12.52, "PBEsol": 17.25, "LDA": 19.74}}, "reversal_with_the_lattice_held": {"barrier_meV_per_cell": {"r²SCAN+rVV10": 10.65, "r²SCAN": 20.71, "PBEsol": 12.26, "LDA": 11.63, "HSE06": 23.68}, "deeper_well": "In r²SCAN+rVV10, r²SCAN, PBEsol, LDA and HSE06 this path passes through a deeper well, out of which the climb is greater than the barrier.", "methods_agree_that_the_top_is_above_the_polar_form": "yes", "route": {"r²SCAN+rVV10": "Relaxed along its whole length. On part of it both metals are sixfold. Another band has its top at 10.7 meV.", "r²SCAN": "Relaxed along its whole length. On part of it both metals are sixfold. Another band has its top at 20.7 meV.", "PBEsol": "Relaxed along its whole length. On part of it both metals are sixfold. Another band has its top at 12.3 meV.", "LDA": "By the form with sixfold metals and the middle anion off-centre, with a top on each side of that. Another band has its top at 11.7 meV."}, "r²SCAN+rVV10_path": {"distance_over_all_atoms_A": [0.0, 0.39, 0.9, 1.31, 1.72, 2.18, 2.59, 2.93, 3.38, 3.85, 4.29, 4.69, 5.08, 5.47], "energy_meV_per_cell": [0.0, 4.2, 10.7, 1.7, -30.3, -78.8, -90.9, -90.9, -71.3, -20.9, 6.5, 10.1, 4.2, 0.0], "HSE06_energy_meV_per_cell": [0.0, 5.9, 20.7, 23.1, 7.2, -20.9, -24.2, -23.4, -16.9, 11.8, 23.7, 17.7, 6.0, 0.0], "polar_shift_A": [0.38, 0.37, 0.32, 0.25, 0.16, 0.05, 0.0, 0.0, -0.07, -0.18, -0.27, -0.33, -0.37, -0.38], "potential's_step_V": [-1.41, -1.38, -1.24, -1.02, -0.69, -0.27, 0.05, -0.05, 0.33, 0.79, 1.09, 1.28, 1.38, 1.41], "bonds_at_the_top_A": ["In: 1 Se at 2.51, 1 Se at 2.58, 2 Se at 2.61", "In: 1 Se at 2.61, 2 Se at 2.64, 2 Se at 2.80, 1 Se at 2.96"], "largest_force_left_at_the_top_eV_per_A": 0.009}}, "r²SCAN+rVV10_structure_relaxed_from_a_polar_start": {"cell_A": [[3.3514, -1.9349, 0.0], [3.3514, 1.9349, 0.0], [0.0, 0.0, 21.0]], "fractional_positions": {"Se": "0.0000 0.0000 0.3344; 0.3333 0.3333 0.5170; 0.0000 0.0000 0.6656", "In": "0.3333 0.3333 0.3979; 0.6667 0.6667 0.5996"}}, "run_times": ["r²SCAN+rVV10 relaxation in VASP, 6 runs (5 atoms): 56 to 340 s each on 8 vCPUs (AMD EPYC).", "r²SCAN+rVV10 single point and bands in VASP (5 atoms): 151 s on 16 vCPUs (AMD EPYC).", "r²SCAN+rVV10 relaxation in VASP, 7 runs (5 atoms): 430 to 1,218 s each on 16 vCPUs (AMD EPYC, Intel Xeon).", "r²SCAN+rVV10 elastic band in VASP, 4 runs (5 atoms): 1,152 to 1,897 s each on 32 vCPUs (AMD EPYC, Intel Xeon).", "r²SCAN relaxation in VASP, 5 runs (5 atoms): 62 to 281 s each on 8 vCPUs (AMD EPYC, Intel Xeon).", "r²SCAN single point and bands in VASP (5 atoms): 73 s on 16 vCPUs (AMD EPYC).", "r²SCAN relaxation in VASP, 7 runs (5 atoms): 237 to 1,141 s each on 16 vCPUs (AMD EPYC, Intel Xeon).", "r²SCAN elastic band in VASP, 3 runs (5 atoms): 1,780 to 2,134 s each on 32 vCPUs (AMD EPYC).", "r²SCAN single points in VASP, 4 runs (5 atoms): 62 to 109 s each on 16 vCPUs (AMD EPYC, Intel Xeon).", "r²SCAN single points in VASP, 17 runs (5 atoms): 80 to 344 s each on 32 vCPUs (AMD EPYC, Intel Xeon).", "PBEsol relaxation in VASP, 12 runs (5 atoms): 31 to 535 s each on 8 vCPUs (AMD EPYC, Intel Xeon).", "PBEsol single point and bands in VASP (5 atoms): 67 s on 8 vCPUs (AMD EPYC).", "PBEsol single point and bands with spin–orbit coupling in VASP (5 atoms): 137 s on 16 vCPUs (AMD EPYC).", "PBEsol elastic band in VASP, 2 runs (5 atoms): 543 to 1,368 s each on 32 vCPUs (AMD EPYC, Intel Xeon).", "LDA relaxation in VASP, 12 runs (5 atoms): 20 to 553 s each on 8 vCPUs (AMD EPYC, Intel Xeon).", "LDA single point and bands in VASP (5 atoms): 78 s on 8 vCPUs (AMD EPYC).", "LDA elastic band in VASP, 2 runs (5 atoms): 551 to 1,508 s each on 32 vCPUs (AMD EPYC).", "HSE06 single point in VASP, 16 runs (5 atoms): 688 to 6,460 s each on 32 vCPUs (AMD EPYC, Intel Xeon).", "r²SCAN+rVV10 single points with spin in VASP (5 atoms): 459 s on 16 vCPUs (AMD EPYC).", "r²SCAN+rVV10 single points with spin in VASP (5 atoms): 265 s on 8 vCPUs (AMD EPYC)."]}